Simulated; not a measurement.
{"formula": "Ca2SiO4", "space_group": "P2_1/m", "property": "relaxed structure and formation energy", "method": {"name": "r²SCAN", "program": "dft", "known_error": "On oxides and halides in our tests, it missed measured formation enthalpies by 0.07 eV per atom and volumes by 1% on average. Its competing phases and elements may have used any of our builds. Put on one zero, their energies agreed within 0.13 meV per atom in nine of ten, but about one magnetic run in fifty ended in another state."}, "notes": ["A learned potential took the relaxation's first steps, and DFT finished it. No distortion of lower symmetry was looked for, except any that an order of spins or orbitals brings, so the crystal may be unstable against one.", "The hull is built from a list of measured and predicted phases of these elements, in the same method. Most of those were relaxed by a learned potential and then loosely by DFT, which in a few left the potential's cell as it was.", "A label such as Ca1 counts that element's sites, in the structure's order.", "The formation energy is relative to fcc Ca, diamond Si and O₂ molecules.", "The gap in r²SCAN is typically 20 to 30% too narrow, by our tests."], "structure": {"cell": {"a": 5.363, "b": 5.573, "c": 6.421, "beta": 108.7}, "sites": [["Ca", "2e", 0.1833, 0.25, 0.0307], ["Ca", "2e", 0.2875, 0.25, 0.5707], ["Si", "2e", 0.7453, 0.25, 0.1982], ["O", "2e", 0.5482, 0.25, 0.3452], ["O", "2e", 0.5787, 0.25, 0.9368], ["O", "4f", 0.0513, 0.5217, 0.7463]], "relaxed_in": "r²SCAN", "before_relaxation": {"source": "a calculated one from the Open Quantum Materials Database", "space_group": "P2_1/m", "cell": {"a": 5.358, "b": 5.572, "c": 6.4, "beta": 108.76}, "sites": [["Ca", "2e", 0.1812, 0.25, 0.0308], ["Ca", "2e", 0.2857, 0.25, 0.5696], ["Si", "2e", 0.7437, 0.25, 0.198], ["O", "2e", 0.5464, 0.25, 0.347], ["O", "2e", 0.576, 0.25, 0.9336], ["O", "4f", 0.0497, 0.5207, 0.7457]]}}, "values": {"formation_energy_eV_per_atom": -3.25, "energy_above_hull_meV_per_atom": 77, "cohesive_energy_eV_per_atom": 6.14, "band_gap_eV": 5.44, "gap_is_direct": true, "least_direct_gap_eV": 5.44, "density_g_per_cm3": 3.15, "volume_Å3_per_atom": 12.98, "magnetic_order": "none", "dimensions_of_bonding": 3, "is_polar": false, "nearest_neighbours_Å": {"Si–O": 1.63, "Ca–O": 2.3}, "neighbours": {"Ca1": "9 O (6 at 2.30 to 2.53 and 3 at 3.04 to 3.10 Å) and 2 Si at 2.86 and 2.88 Å", "Ca2": "8 O (6 at 2.31 to 2.59 and 2 at 2.92 Å)", "Si": "4 O (2 at 1.63 and 2 at 1.64 Å) [SiO₄ tetrahedron, angles 102 to 113°]", "O1": "1 Si at 1.63 Å and 4 Ca (1 at 2.31, 1 at 2.32 and 2 at 2.92 Å)", "O2": "1 Si at 1.63 Å and 5 Ca (2 at 2.37 to 2.38 and 3 at 3.04 to 3.10 Å)", "O3": "1 Si at 1.64 Å and 4 Ca at 2.30 to 2.59 Å"}, "shortest_distances_of_other_pairs_Å": {"Ca–Ca": 3.18}, "lowest_mixture_of_other_formulas": [{"formula": "Ca8Si5O18", "space_group": "Pbcn", "share_of_atoms": 0.633, "formation_energy_eV_per_atom": -3.312, "structure_is_from": "the Materials Project"}, {"formula": "Ca3SiO5", "space_group": "P-1", "share_of_atoms": 0.367, "formation_energy_eV_per_atom": -3.287, "structure_is_from": "the Materials Project"}], "energy_above_that_mixture_meV_per_atom": 53}, "measured": ["Measured on Ca2SiO4 (belite): density 3.28 g/cm³.", "Measured on Ca2SiO4 (orthorhombic): density 2.97 g/cm³ (second of two orthorhombic forms listed).", "Measured on Ca2SiO4 (β (larnite), P21/c): formation enthalpy -2304.8 kJ/mol (298 K).", "Measured on Ca2SiO4 (β, P21/c): formation enthalpy -2307.5 kJ/mol.", "Measured on Ca2SiO4 (phase not stated): formation enthalpy -538 kcal/mol (298 K).", "Measured on Ca2SiO4 (P21/c): volume 12.33 Å³/atom (diffraction).", "Measured on Ca2SiO4 (P21/c): volume 12.32 Å³/atom (diffraction)."], "notes_on_the_results": {"notes": ["Through its 9 O, Ca1 shares faces with 4 Ca and 1 Si, edges with 4 Ca and 3 Si, and corners with 9 Ca. Through its 8 O, Ca2 shares faces with 2 Ca, edges with 6 Ca and 3 Si, and corners with 7 Ca and 2 Si. Through its 4 O, Si shares a face with 1 Ca, edges with 6 Ca, and corners with 2 Ca.", "The crystal lies 77 meV per atom above another structure of this formula, a measured one (COD 9014595) in space group Pnma. That structure has a formation energy of −3.327 eV per atom and 13.7 Å³ per atom, and is listed with 28 atoms in its primitive cell. On its own mesh of k-points, that structure's gap is 4.8 eV in r²SCAN.", "No moments survive from a start with parallel spins.", "The band gap is direct, at Γ. The valence bands are as high at the zone-boundary point k = (0.5, 0, −0.5), to within 0.01 eV. Here k is in the reciprocal axes of the conventional cell."]}, "run_times": {"relaxation_and_ground_state": ["The learned potential PET-MAD, first guess at the structure, which DFT may not use (14 atoms): 21 s on 4 vCPUs (Intel Xeon).", "r²SCAN single point, 2 runs (14 atoms): 11 s (48 k-points, spin-polarised) and 15 s (210 k-points) on 4 vCPUs.", "r²SCAN relaxation (14 atoms, 48 k-points, 4 steps): 12 s on 4 vCPUs (AMD EPYC).", "r²SCAN single point with band energies (14 atoms, 48 k-points, bands at 126 k-points): 7 s on 16 vCPUs (AMD EPYC).", "r²SCAN single point with band energies (14 atoms, 48 k-points, bands at 22 k-points): 9 s on 4 vCPUs (AMD EPYC).", "Together these used 6.4 vCPU-minutes."]}}